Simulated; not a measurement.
{"material": "amorphous Y₀.₉Al₀.₁O₁.₅ on Si", "family": "amorphous insulators on silicon, germanium and other cubic channels", "design": {"channel": "Si", "host": "Y", "guest": "Al", "share": 0.1, "nitrogen": 0}, "what": "one cell of amorphous Y₀.₉Al₀.₁O₁.₅", "formula": "Al4Y36O60", "method": "Quenched from the melt with the learned potential PET-MAD, which also gave the vibrations, and relaxed with its cell in r²SCAN (our DFT code). The gap with vibrations is from one snapshot, so its difference from the gap at rest is noisy. A gap is at Γ. It passes over one filled level for every 20 anions, and up to as many empty ones that are spread over fewer than ten atoms. The optical permittivity is from r²SCAN in VASP.", "check_against_measurements": {"summary": "This method failed its check, against internal photoemission from one group on 12 channels and photoemission from seven groups on silicon. Between channels, a change in the insulator's conduction edge over the channel's valence edge was 0.68 eV off (root mean square), where 0.5 was allowed and predicting no change gives 0.70. A change of insulator was 0.69 eV off for electrons, against 0.64, and 0.87 for holes, against 0.92. Without silica, both were about twice as far off as predicting no change. Against internal photoemission, the conduction edges of insulators other than silica lay 0.5 eV too low on silicon, on average, and 0.5 eV too high on germanium. Barriers for holes were 0.7 eV too high on average, and Al₂O₃'s and HfO₂'s on silicon 0.9 to 2.3 eV too high. Nine of the alloy channels weren't compared, SiGe among them. The channel's gap, which the barrier for electrons subtracts, is unchecked, as are the density, the permittivity and the bonds.", "properties": {}}, "caveats": ["By our own rule, a cell is partly crystallised if its cations' strongest Bragg peak is over half a perfect crystal's. Glassy ones have 0.15 to 0.4 of it, and some lie between.", "The hybrid's gaps of these glasses can miss those of real films by about 2 eV either way. Silica's is 9.9 eV against a measured 8.9 (Afanas'ev and Stesmans, 2000)."], "quench_ps": 14.1, "partly_crystallised": false, "density_g_cm3": 4.732, "optical_permittivity_zz": 3.626, "gap_ev": {"r2scan": 4.167, "hse06": 5.147, "dielectric_dependent_pbe0": 6.107, "dielectric_dependent_pbe0_with_vibrations": 5.896}, "cations": {"Al": {"anions_around": 4.25, "median_bond_angstrom": 1.788}, "Y": {"anions_around": 6.028, "median_bond_angstrom": 2.282}}, "largest_force_left_ev_angstrom": 0.047, "structure_from_learned_potential": {"lattice_angstrom": [[11.445, 0.0, 0.0], [0.0, 11.445, 0.0], [0.0, 0.0, 11.445]], "sites_fractional": [["O", 0.4719, 0.9739, 0.2691], ["Y", 0.276, 0.4854, 0.504], ["O", 0.3773, 0.9759, 0.0035], ["O", 0.8824, 0.9773, 0.9918], ["Y", 0.8135, 0.0876, 0.3833], ["Y", 0.6599, 0.2649, 0.6921], ["O", 0.3509, 0.3618, 0.6233], ["Y", 0.2016, 0.9773, 0.6183], ["O", 0.6652, 0.9819, 0.1093], ["O", 0.6429, 0.1645, 0.5222], ["Y", 0.8536, 0.3258, 0.9031], ["O", 0.2776, 0.3271, 0.8783], ["Y", 0.2123, 0.2676, 0.709], ["O", 0.0441, 0.6941, 0.7687], ["O", 0.3176, 0.8399, 0.7178], ["Y", 0.4908, 0.6104, 0.3157], ["Y", 0.695, 0.9784, 0.6295], ["Y", 0.3314, 0.3408, 0.2344], ["O", 0.7795, 0.7068, 0.004], ["Y", 0.586, 0.3386, 0.4038], ["O", 0.4463, 0.2322, 0.0634], ["O", 0.9534, 0.2684, 0.0652], ["Y", 0.9662, 0.1141, 0.7128], ["Al", 0.5548, 0.3135, 0.9831], ["O", 0.3232, 0.6019, 0.6564], ["O", 0.7086, 0.2216, 0.2831], ["O", 0.9633, 0.1977, 0.3066], ["O", 0.6736, 0.2184, 0.0149], ["O", 0.084, 0.8676, 0.5073], ["Y", 0.8467, 0.3497, 0.2188], ["Y", 0.0309, 0.8772, 0.9307], ["O", 0.536, 0.4514, 0.0448], ["Y", 0.1904, 0.664, 0.1539], ["O", 0.3412, 0.7969, 0.1577], ["O", 0.347, 0.5691, 0.9033], ["O", 0.1983, 0.237, 0.116], ["O", 0.043, 0.2558, 0.8201], ["O", 0.3573, 0.5469, 0.1659], ["O", 0.041, 0.9441, 0.7481], ["Y", 0.937, 0.5911, 0.3752], ["Y", 0.4987, 0.0528, 0.4448], ["Y", 0.7124, 0.0514, 0.9281], ["Al", 0.2487, 0.907, 0.0704], ["O", 0.8663, 0.5522, 0.2079], ["O", 0.5838, 0.8925, 0.9042], ["O", 0.2938, 0.0951, 0.7679], ["Y", 0.5698, 0.1348, 0.1776], ["O", 0.6356, 0.7516, 0.2354], ["Y", 0.6801, 0.5691, 0.1207], ["Y", 0.0545, 0.2923, 0.4454], ["O", 0.1978, 0.3708, 0.3614], ["O", 0.1035, 0.6756, 0.3241], ["O", 0.145, 0.0152, 0.0053], ["O", 0.677, 0.94, 0.4222], ["O", 0.1709, 0.9342, 0.2172], ["O", 0.8685, 0.0335, 0.5622], ["O", 0.6186, 0.6905, 0.4728], ["Y", 0.2357, 0.694, 0.8075], ["Y", 0.9365, 0.5895, 0.0338], ["O", 0.5541, 0.3375, 0.8327], ["O", 0.599, 0.412, 0.5797], ["O", 0.1066, 0.517, 0.0879], ["Al", 0.6939, 0.791, 0.3778], ["O", 0.8038, 0.422, 0.7196], ["O", 0.8044, 0.169, 0.7935], ["Y", 0.0281, 0.8546, 0.3267], ["O", 0.6422, 0.4817, 0.2884], ["Y", 0.2951, 0.1518, 0.9695], ["Y", 0.032, 0.1113, 0.1429], ["O", 0.9941, 0.7692, 0.1033], ["Y", 0.816, 0.8553, 0.1365], ["O", 0.7738, 0.8272, 0.7225], ["O", 0.1069, 0.1545, 0.5849], ["O", 0.8911, 0.6253, 0.5716], ["Y", 0.4502, 0.7402, 0.5944], ["O", 0.3702, 0.7122, 0.4224], ["O", 0.9081, 0.9834, 0.2486], ["Y", 0.118, 0.3633, 0.9819], ["O", 0.5964, 0.0856, 0.7652], ["Y", 0.7045, 0.5605, 0.6031], ["O", 0.984, 0.4737, 0.8882], ["O", 0.569, 0.6284, 0.7231], ["O", 0.5152, 0.9203, 0.6105], ["O", 0.5361, 0.677, 0.0216], ["O", 0.4229, 0.4511, 0.3835], ["Y", 0.433, 0.4665, 0.7574], ["Y", 0.3167, 0.8781, 0.3326], ["Y", 0.6623, 0.7342, 0.8582], ["Y", 0.4425, 0.9743, 0.7923], ["O", 0.1992, 0.7859, 0.979], ["Al", 0.4312, 0.5629, 0.0293], ["O", 0.7876, 0.4452, 0.0322], ["O", 0.1087, 0.4182, 0.5963], ["O", 0.4606, 0.2156, 0.3234], ["O", 0.9066, 0.4066, 0.4018], ["Y", 0.9792, 0.5079, 0.7025], ["Y", 0.5149, 0.8578, 0.0964], ["O", 0.8474, 0.7704, 0.3559], ["Y", 0.9508, 0.8061, 0.636], ["O", 0.3219, 0.9993, 0.4766]]}, "structure_after_r2scan": {"lattice_angstrom": [[11.654, 0.001, 0.15], [0.001, 11.378, 0.305], [0.15, 0.305, 11.307]], "sites_fractional": [["O", 0.4693, 0.969, 0.2721], ["Y", 0.2756, 0.4967, 0.4999], ["O", 0.3759, 0.9765, 0.0015], ["O", 0.8684, 0.9645, 0.9674], ["Y", 0.8206, 0.0845, 0.3812], ["Y", 0.6582, 0.2639, 0.6918], ["O", 0.3471, 0.3672, 0.622], ["Y", 0.1974, 0.9768, 0.6186], ["O", 0.6627, 0.984, 0.108], ["O", 0.6413, 0.1615, 0.5229], ["Y", 0.854, 0.3232, 0.9062], ["O", 0.2736, 0.3328, 0.8709], ["Y", 0.208, 0.2674, 0.7048], ["O", 0.0423, 0.691, 0.7664], ["O", 0.3137, 0.84, 0.7207], ["Y", 0.4952, 0.613, 0.3185], ["Y", 0.6912, 0.9753, 0.6268], ["Y", 0.34, 0.3413, 0.2384], ["O", 0.7787, 0.7064, 0.0013], ["Y", 0.5886, 0.3374, 0.406], ["O", 0.4516, 0.2313, 0.0645], ["O", 0.9622, 0.2659, 0.0682], ["Y", 0.9616, 0.1143, 0.7131], ["Al", 0.5572, 0.314, 0.9782], ["O", 0.315, 0.6018, 0.663], ["O", 0.7177, 0.2229, 0.2812], ["O", 0.9724, 0.1962, 0.3148], ["O", 0.6768, 0.2224, 0.0079], ["O", 0.0854, 0.8695, 0.4996], ["Y", 0.8576, 0.3496, 0.219], ["Y", 0.0344, 0.8883, 0.9359], ["O", 0.5426, 0.4534, 0.0322], ["Y", 0.1975, 0.653, 0.1554], ["O", 0.3374, 0.7956, 0.1638], ["O", 0.3452, 0.5727, 0.9122], ["O", 0.2066, 0.2396, 0.118], ["O", 0.0376, 0.2589, 0.8135], ["O", 0.3608, 0.5397, 0.1683], ["O", 0.0397, 0.9429, 0.7453], ["Y", 0.9327, 0.5894, 0.3754], ["Y", 0.498, 0.0472, 0.4442], ["Y", 0.7056, 0.0499, 0.9226], ["Al", 0.2491, 0.9067, 0.0712], ["O", 0.8673, 0.554, 0.2066], ["O", 0.5802, 0.8905, 0.9051], ["O", 0.2941, 0.097, 0.7661], ["Y", 0.5804, 0.1379, 0.1793], ["O", 0.6393, 0.7556, 0.2349], ["Y", 0.6842, 0.5657, 0.1193], ["Y", 0.0599, 0.2975, 0.4453], ["O", 0.2031, 0.378, 0.3585], ["O", 0.1019, 0.6701, 0.3233], ["O", 0.1479, 0.0219, 0.0051], ["O", 0.6791, 0.9414, 0.4192], ["O", 0.1723, 0.9396, 0.2185], ["O", 0.8684, 0.0265, 0.5661], ["O", 0.6129, 0.692, 0.4743], ["Y", 0.2282, 0.6917, 0.8124], ["Y", 0.9385, 0.5953, 0.0283], ["O", 0.5417, 0.3287, 0.8266], ["O", 0.6119, 0.4156, 0.574], ["O", 0.106, 0.5197, 0.0802], ["Al", 0.6927, 0.7924, 0.3769], ["O", 0.8014, 0.4289, 0.7299], ["O", 0.802, 0.1735, 0.7902], ["Y", 0.0256, 0.8499, 0.318], ["O", 0.6406, 0.4863, 0.2905], ["Y", 0.3032, 0.1579, 0.9701], ["Y", 0.0513, 0.1165, 0.1568], ["O", 0.989, 0.7749, 0.1051], ["Y", 0.813, 0.8549, 0.1327], ["O", 0.7657, 0.813, 0.7131], ["O", 0.1066, 0.1549, 0.5852], ["O", 0.8903, 0.6278, 0.5704], ["Y", 0.4468, 0.737, 0.6001], ["O", 0.3669, 0.7026, 0.4278], ["O", 0.9111, 0.9866, 0.2387], ["Y", 0.1159, 0.3652, 0.9807], ["O", 0.5946, 0.0826, 0.7618], ["Y", 0.7034, 0.5666, 0.6134], ["O", 0.9835, 0.4732, 0.889], ["O", 0.5601, 0.6269, 0.7303], ["O", 0.5146, 0.9165, 0.6132], ["O", 0.5353, 0.6788, 0.0343], ["O", 0.426, 0.4487, 0.386], ["Y", 0.4167, 0.4609, 0.7657], ["Y", 0.3097, 0.8743, 0.3388], ["Y", 0.6559, 0.7319, 0.8607], ["Y", 0.438, 0.9726, 0.7917], ["O", 0.1979, 0.7872, 0.9843], ["Al", 0.4361, 0.5632, 0.0308], ["O", 0.7952, 0.4416, 0.0389], ["O", 0.1087, 0.4227, 0.5902], ["O", 0.4689, 0.214, 0.3243], ["O", 0.909, 0.4032, 0.4039], ["Y", 0.979, 0.5075, 0.7007], ["Y", 0.5129, 0.8607, 0.1013], ["O", 0.8439, 0.7711, 0.3527], ["Y", 0.9476, 0.8091, 0.6352], ["O", 0.3236, 0.9939, 0.4783]]}, "run_times": ["r²SCAN and HSE06 on the channel's crystal in our DFT code (8 atoms): 26 s on 16 vCPUs (Intel Xeon).", "melt, quench and vibrations of the glass with PET-MAD, 6 runs (100 atoms): 1,407 to 1,757 s each on 4 vCPUs (AMD EPYC).", "r²SCAN relaxation of the glass in our DFT code, 6 runs (100 atoms): 154 to 314 s each on 16 vCPUs (AMD EPYC).", "levels of the glass in our DFT code, once with HSE06 and twice with dielectric-dependent PBE0, 6 runs (100 atoms): 286 to 358 s each on 16 vCPUs (AMD EPYC, Intel Xeon).", "melt and quench of the insulator on the channel with PET-MAD, 10 runs (214 atoms): 982 to 1,627 s each on 16 vCPUs (AMD EPYC).", "r²SCAN relaxation of the stack in our DFT code, 10 runs (214 atoms): 129 to 300 s each on 16 vCPUs (AMD EPYC, Intel Xeon)."]}